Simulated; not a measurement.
{"material": "Ge₀.₈₇₅Sn₀.₁₂₅/In₀.₁₂₅Al₀.₈₇₅As on Ge(110)", "family": "junctions between semiconductors of different families", "design": {"substrate": "Ge", "face": "110", "first": "Ge0.875Sn0.125", "second": "In0.125Al0.875As"}, "junction": "Ge₀.₈₇₅Sn₀.₁₂₅/In₀.₁₂₅Al₀.₈₇₅As on Ge(110)", "substrate": "Ge", "face": "110", "method": "VASP. Each layer is strained to the substrate's lattice and relaxed in r²SCAN+rVV10. Its band edges are HSE06's, plus the shift that spin–orbit coupling gives the valence edge in r²SCAN. A superlattice of the two, relaxed in r²SCAN, lines them up. An alloy's conduction edge is the centre of its lowest unfolded valley. Its valence edge comes from the centre of its cell's three top levels, split again by the standard three-band formula, with its parents' calculated splitting under this strain and the cell's own strength of spin–orbit coupling.", "check_against_measurements": {"summary": "Against 14 measured junctions between families, the barrier for holes missed by 0.38 eV on average and by up to 0.75. Ten have germanium or its tin alloy as one side, six of them from one laboratory, and all ten steps came out too large in size. Only two join a III–V to a II–VI, and both came out about 0.2 eV too small. The other two, with silicon and copper chloride, came out 0.6 eV too small, and silicon-rich layers were left out of these rules after that was seen. Ten were measured on (001), where the offset depends on the interface's make-up, and all were calculated on (110). Barriers for electrons missed by 0.34 on average, their changes were no better than predicting none, and the gaps weren't scored.", "properties": {"barrier for holes": {"bar": "missed, with values 0.38 eV off on average against a bar of 0.34, though its error in a change is 0.17 where predicting no change has 0.49", "least_change_taken_as_resolved": "0.65 eV"}}, "failed": {"barrier for electrons": "an error in a change of 0.34 eV, against a bar of 0.17 and 0.33 for predicting no change"}}, "limits": "The atoms are at rest and the interfaces abrupt. Each layer is taken as coherent and uniform, whether or not it could be grown so. This method's gaps are mostly too small, by up to about 0.3 eV in cubic III–V compounds, 0.5 in cubic II–VI ones and 0.9 in ZnO, so it can close a narrow gap that is really open. Real interfaces between families mix and dope each other, which is left out. Against the centre of the top levels in cells of 256 atoms, in r²SCAN without spin–orbit coupling, an alloy's valence edge was mostly within 0.04 eV, but up to 0.12 too low in alloys of very unlike anions, whose highest, partly localised level lay up to 0.18 above it. The small cell also mixes the valleys, so the conduction edge can lie 0.3 eV above the cell's lowest level, and is then uncertain by about 0.1.", "definition": "A barrier is the step in energy that a carrier meets in passing from the first layer into the second, as the mean of the superlattice's two interfaces. For electrons it is the second layer's conduction edge less the first's, and for holes the first layer's valence edge less the second's.", "barriers_eV": {"HSE06": {"electrons": 0.228, "holes": 1.295}, "HSE06 with spin–orbit coupling": {"electrons": 0.228, "holes": 1.317}}, "alignment_as_calculated": "of type I, with both carriers in the first layer, though its smaller barrier is near enough to zero for the method's error to change the type", "first_layer": {"material": "Ge0.875Sn0.125", "cell": "one special quasirandom structure of 32 atoms", "unstrained_a_by_Vegards_law_A": 5.761, "mean_strain_in_plane_percent": -1.93, "strain_along_growth_axis_percent": 1.19, "mean_tensile_stress_in_plane_GPa": -3.3, "mean_bond_lengths_A": {"Ge–Ge": 2.443, "Ge–Sn": 2.57, "Sn–Sn": 2.685}, "band_gap_eV": {"HSE06": 0.369, "HSE06 with spin–orbit coupling": 0.266}, "HSE06_valleys_above_conduction_edge_eV": {"L": [0.38, 0.35, 0.02, 0.0], "Γ": [0.11], "Δ": [0.5, 0.49, 0.23], "X": [0.64, 0.57, 0.28]}, "splitting_of_top_two_valence_bands_from_its_parents_under_this_strain_eV": 0.128, "small_cells_own_highest_level_above_the_valence_edge_eV": 0.014, "structure_before_relaxing": {"cell_A": [[7.99, 0.0, 0.0], [0.0, 11.3, 0.0], [0.0, 0.0, 8.243]], "symbols": ["Ge", "Ge", "Ge", "Ge", "Ge", "Ge", "Ge", "Sn", "Ge", "Ge", "Ge", "Ge", "Ge", "Sn", "Ge", "Sn", "Ge", "Ge", "Ge", "Ge", "Ge", "Ge", "Ge", "Ge", "Ge", "Ge", "Ge", "Ge", "Ge", "Ge", "Sn", "Ge"], "positions_A": [[0.0, 0.0, 1.03], [0.0, 1.412, 3.091], [1.998, 2.825, 3.091], [1.998, 4.238, 1.03], [0.0, 0.0, 5.152], [0.0, 1.412, 7.213], [1.998, 2.825, 7.213], [1.998, 4.238, 5.152], [0.0, 5.65, 1.03], [0.0, 7.062, 3.091], [1.998, 8.475, 3.091], [1.998, 9.888, 1.03], [0.0, 5.65, 5.152], [0.0, 7.062, 7.213], [1.998, 8.475, 7.213], [1.998, 9.888, 5.152], [3.995, 0.0, 1.03], [3.995, 1.412, 3.091], [5.993, 2.825, 3.091], [5.993, 4.238, 1.03], [3.995, 0.0, 5.152], [3.995, 1.412, 7.213], [5.993, 2.825, 7.213], [5.993, 4.238, 5.152], [3.995, 5.65, 1.03], [3.995, 7.062, 3.091], [5.993, 8.475, 3.091], [5.993, 9.888, 1.03], [3.995, 5.65, 5.152], [3.995, 7.062, 7.213], [5.993, 8.475, 7.213], [5.993, 9.888, 5.152]]}, "structure_after_relaxing": {"cell_A": [[7.99, 0.0, 0.0], [0.0, 11.3, 0.0], [0.0, 0.0, 8.244]], "symbols": ["Ge", "Ge", "Ge", "Ge", "Ge", "Ge", "Ge", "Sn", "Ge", "Ge", "Ge", "Ge", "Ge", "Sn", "Ge", "Sn", "Ge", "Ge", "Ge", "Ge", "Ge", "Ge", "Ge", "Ge", "Ge", "Ge", "Ge", "Ge", "Ge", "Ge", "Sn", "Ge"], "positions_A": [[0.002, 0.013, 1.051], [-0.015, 1.428, 3.063], [2.012, 2.745, 3.003], [2.014, 4.179, 1.064], [-0.061, 0.112, 5.135], [-0.033, 1.401, 7.245], [1.994, 2.762, 7.307], [2.008, 4.175, 5.128], [-0.006, 5.535, 1.132], [-0.033, 7.049, 3.049], [1.997, 8.408, 3.004], [2.018, 9.892, 1.053], [-0.081, 5.642, 5.033], [0.049, 6.96, 7.238], [2.089, 8.476, 7.315], [2.011, 9.878, 5.145], [4.002, 0.032, 1.064], [4.007, 1.42, 3.063], [5.971, 2.836, 3.078], [5.975, 4.194, 1.05], [4.055, 0.133, 5.123], [4.024, 1.404, 7.245], [5.991, 2.86, 7.23], [5.967, 4.214, 5.135], [4.002, 5.615, 1.049], [4.023, 7.052, 3.063], [5.989, 8.513, 3.069], [5.985, 9.971, 1.133], [4.057, 5.72, 5.143], [3.965, 6.982, 7.25], [5.923, 8.611, 7.213], [5.98, 9.991, 5.034]]}}, "second_layer": {"material": "In0.125Al0.875As", "cell": "one special quasirandom structure of 32 atoms", "unstrained_a_by_Vegards_law_A": 5.718, "mean_strain_in_plane_percent": -1.19, "strain_along_growth_axis_percent": 0.71, "mean_tensile_stress_in_plane_GPa": -1.8, "mean_bond_lengths_A": {"Al–As": 2.446, "In–As": 2.584}, "band_gap_eV": {"HSE06": 1.892, "HSE06 with spin–orbit coupling": 1.811}, "HSE06_valleys_above_conduction_edge_eV": {"X": [0.09, 0.11, 0.0], "Δ": [0.23, 0.23, 0.14], "Γ": [0.65], "L": [0.85, 0.85, 0.67, 0.67]}, "splitting_of_top_two_valence_bands_from_its_parents_under_this_strain_eV": 0.089, "small_cells_own_highest_level_above_the_valence_edge_eV": 0.0, "structure_before_relaxing": {"cell_A": [[7.99, 0.0, 0.0], [0.0, 11.3, 0.0], [0.0, 0.0, 8.145]], "symbols": ["In", "As", "Al", "As", "Al", "As", "In", "As", "Al", "As", "Al", "As", "Al", "As", "Al", "As", "Al", "As", "Al", "As", "Al", "As", "Al", "As", "Al", "As", "Al", "As", "Al", "As", "Al", "As"], "positions_A": [[0.0, 0.0, 1.018], [0.0, 1.412, 3.054], [1.998, 2.825, 3.054], [1.998, 4.238, 1.018], [0.0, 0.0, 5.09], [0.0, 1.412, 7.127], [1.998, 2.825, 7.127], [1.998, 4.238, 5.09], [0.0, 5.65, 1.018], [0.0, 7.062, 3.054], [1.998, 8.475, 3.054], [1.998, 9.888, 1.018], [0.0, 5.65, 5.09], [0.0, 7.062, 7.127], [1.998, 8.475, 7.127], [1.998, 9.888, 5.09], [3.995, 0.0, 1.018], [3.995, 1.412, 3.054], [5.993, 2.825, 3.054], [5.993, 4.238, 1.018], [3.995, 0.0, 5.09], [3.995, 1.412, 7.127], [5.993, 2.825, 7.127], [5.993, 4.238, 5.09], [3.995, 5.65, 1.018], [3.995, 7.062, 3.054], [5.993, 8.475, 3.054], [5.993, 9.888, 1.018], [3.995, 5.65, 5.09], [3.995, 7.062, 7.127], [5.993, 8.475, 7.127], [5.993, 9.888, 5.09]]}, "structure_after_relaxing": {"cell_A": [[7.99, 0.0, 0.0], [0.0, 11.3, 0.0], [0.0, 0.0, 8.144]], "symbols": ["In", "As", "Al", "As", "Al", "As", "In", "As", "Al", "As", "Al", "As", "Al", "As", "Al", "As", "Al", "As", "Al", "As", "Al", "As", "Al", "As", "Al", "As", "Al", "As", "Al", "As", "Al", "As"], "positions_A": [[-0.012, -0.008, 1.038], [0.001, 1.491, 3.156], [2.017, 2.854, 3.068], [1.998, 4.316, 1.118], [-0.012, -0.019, 5.072], [-0.095, 1.406, 7.026], [2.02, 2.865, 7.113], [2.005, 4.341, 4.989], [-0.018, 5.681, 1.032], [-0.011, 7.077, 3.053], [2.011, 8.461, 3.069], [2.092, 9.792, 1.018], [-0.021, 5.685, 5.076], [-0.0, 7.053, 7.125], [2.01, 8.459, 7.11], [1.998, 9.876, 5.089], [4.008, -0.018, 1.035], [3.996, 1.402, 3.054], [5.975, 2.856, 3.068], [5.992, 4.229, 1.018], [4.008, -0.017, 5.075], [4.092, 1.316, 7.129], [5.972, 2.856, 7.112], [5.979, 4.252, 5.091], [4.013, 5.678, 1.033], [4.008, 7.055, 3.065], [5.981, 8.463, 3.068], [5.897, 9.771, 1.024], [4.012, 5.684, 5.077], [3.994, 7.031, 7.117], [5.98, 8.455, 7.108], [5.993, 9.855, 5.078]]}}, "superlattice_before_relaxing": {"cell_A": [[7.99, 0.0, 0.0], [0.0, 11.3, 0.0], [0.0, 0.0, 32.776]], "symbols": ["Ge", "Ge", "Ge", "Ge", "Ge", "Ge", "Ge", "Sn", "Ge", "Ge", "Ge", "Ge", "Ge", "Sn", "Ge", "Sn", "Ge", "Ge", "Ge", "Ge", "Ge", "Ge", "Ge", "Ge", "Ge", "Ge", "Ge", "Ge", "Ge", "Ge", "Sn", "Ge", "Ge", "Ge", "Ge", "Ge", "Ge", "Ge", "Ge", "Sn", "Ge", "Ge", "Ge", "Ge", "Ge", "Sn", "Ge", "Sn", "Ge", "Ge", "Ge", "Ge", "Ge", "Ge", "Ge", "Ge", "Ge", "Ge", "Ge", "Ge", "Ge", "Ge", "Sn", "Ge", "In", "As", "Al", "As", "Al", "As", "In", "As", "Al", "As", "Al", "As", "Al", "As", "Al", "As", "Al", "As", "Al", "As", "Al", "As", "Al", "As", "Al", "As", "Al", "As", "Al", "As", "Al", "As", "In", "As", "Al", "As", "Al", "As", "In", "As", "Al", "As", "Al", "As", "Al", "As", "Al", "As", "Al", "As", "Al", "As", "Al", "As", "Al", "As", "Al", "As", "Al", "As", "Al", "As", "Al", "As"], "positions_A": [[0.002, 0.013, 1.051], [7.975, 1.428, 3.063], [2.012, 2.745, 3.003], [2.014, 4.179, 1.064], [7.929, 0.112, 5.135], [7.957, 1.401, 7.245], [1.994, 2.762, 7.307], [2.008, 4.175, 5.128], [7.984, 5.535, 1.132], [7.958, 7.049, 3.049], [1.997, 8.408, 3.004], [2.018, 9.892, 1.053], [7.91, 5.642, 5.033], [0.049, 6.96, 7.238], [2.089, 8.476, 7.315], [2.011, 9.878, 5.145], [4.002, 0.032, 1.064], [4.007, 1.42, 3.063], [5.971, 2.836, 3.078], [5.975, 4.194, 1.05], [4.055, 0.133, 5.123], [4.024, 1.404, 7.245], [5.991, 2.86, 7.23], [5.967, 4.214, 5.135], [4.002, 5.615, 1.049], [4.023, 7.052, 3.063], [5.989, 8.513, 3.069], [5.985, 9.971, 1.133], [4.057, 5.72, 5.143], [3.965, 6.982, 7.25], [5.923, 8.611, 7.213], [5.98, 9.991, 5.034], [0.002, 0.013, 9.295], [7.975, 1.428, 11.307], [2.012, 2.745, 11.247], [2.014, 4.179, 9.308], [7.929, 0.112, 13.379], [7.957, 1.401, 15.489], [1.994, 2.762, 15.551], [2.008, 4.175, 13.372], [7.984, 5.535, 9.376], [7.958, 7.049, 11.293], [1.997, 8.408, 11.248], [2.018, 9.892, 9.297], [7.91, 5.642, 13.277], [0.049, 6.96, 15.482], [2.089, 8.476, 15.559], [2.011, 9.878, 13.389], [4.002, 0.032, 9.308], [4.007, 1.42, 11.307], [5.971, 2.836, 11.322], [5.975, 4.194, 9.294], [4.055, 0.133, 13.368], [4.024, 1.404, 15.489], [5.991, 2.86, 15.474], [5.967, 4.214, 13.379], [4.002, 5.615, 9.293], [4.023, 7.052, 11.307], [5.989, 8.513, 11.313], [5.985, 9.971, 9.377], [4.057, 5.72, 13.387], [3.965, 6.982, 15.494], [5.923, 8.611, 15.457], [5.98, 9.991, 13.278], [7.978, 11.292, 17.527], [0.001, 1.491, 19.644], [2.017, 2.854, 19.556], [1.998, 4.316, 17.606], [7.978, 11.281, 21.56], [7.896, 1.406, 23.514], [2.02, 2.865, 23.601], [2.005, 4.341, 21.477], [7.972, 5.681, 17.52], [7.979, 7.077, 19.541], [2.011, 8.461, 19.557], [2.092, 9.792, 17.506], [7.97, 5.685, 21.564], [7.99, 7.053, 23.614], [2.01, 8.459, 23.598], [1.998, 9.876, 21.577], [4.008, 11.282, 17.523], [3.996, 1.402, 19.542], [5.975, 2.856, 19.556], [5.992, 4.229, 17.506], [4.008, 11.283, 21.563], [4.092, 1.316, 23.617], [5.972, 2.856, 23.601], [5.979, 4.252, 21.579], [4.013, 5.678, 17.521], [4.008, 7.055, 19.553], [5.981, 8.463, 19.556], [5.897, 9.771, 17.512], [4.012, 5.684, 21.565], [3.994, 7.031, 23.605], [5.98, 8.455, 23.596], [5.993, 9.855, 21.566], [7.978, 11.292, 25.67], [0.001, 1.491, 27.788], [2.017, 2.854, 27.7], [1.998, 4.316, 25.75], [7.978, 11.281, 29.704], [7.896, 1.406, 31.658], [2.02, 2.865, 31.745], [2.005, 4.341, 29.621], [7.972, 5.681, 25.664], [7.979, 7.077, 27.685], [2.011, 8.461, 27.701], [2.092, 9.792, 25.65], [7.97, 5.685, 29.708], [7.99, 7.053, 31.758], [2.01, 8.459, 31.742], [1.998, 9.876, 29.721], [4.008, 11.282, 25.667], [3.996, 1.402, 27.686], [5.975, 2.856, 27.7], [5.992, 4.229, 25.65], [4.008, 11.283, 29.707], [4.092, 1.316, 31.761], [5.972, 2.856, 31.744], [5.979, 4.252, 29.723], [4.013, 5.678, 25.665], [4.008, 7.055, 27.697], [5.981, 8.463, 27.7], [5.897, 9.771, 25.656], [4.012, 5.684, 29.709], [3.994, 7.031, 31.749], [5.98, 8.455, 31.74], [5.993, 9.855, 29.71]]}, "superlattice_after_relaxing": {"cell_A": [[7.99, 0.0, 0.0], [0.0, 11.3, 0.0], [0.0, 0.0, 32.776]], "symbols": ["Ge", "Ge", "Ge", "Ge", "Ge", "Ge", "Ge", "Sn", "Ge", "Ge", "Ge", "Ge", "Ge", "Sn", "Ge", "Sn", "Ge", "Ge", "Ge", "Ge", "Ge", "Ge", "Ge", "Ge", "Ge", "Ge", "Ge", "Ge", "Ge", "Ge", "Sn", "Ge", "Ge", "Ge", "Ge", "Ge", "Ge", "Ge", "Ge", "Sn", "Ge", "Ge", "Ge", "Ge", "Ge", "Sn", "Ge", "Sn", "Ge", "Ge", "Ge", "Ge", "Ge", "Ge", "Ge", "Ge", "Ge", "Ge", "Ge", "Ge", "Ge", "Ge", "Sn", "Ge", "In", "As", "Al", "As", "Al", "As", "In", "As", "Al", "As", "Al", "As", "Al", "As", "Al", "As", "Al", "As", "Al", "As", "Al", "As", "Al", "As", "Al", "As", "Al", "As", "Al", "As", "Al", "As", "In", "As", "Al", "As", "Al", "As", "In", "As", "Al", "As", "Al", "As", "Al", "As", "Al", "As", "Al", "As", "Al", "As", "Al", "As", "Al", "As", "Al", "As", "Al", "As", "Al", "As", "Al", "As"], "positions_A": [[-0.035, -0.014, 1.108], [7.955, 1.534, 3.021], [2.002, 2.856, 2.936], [1.991, 4.391, 1.064], [7.935, 0.24, 5.103], [7.958, 1.52, 7.209], [1.991, 2.88, 7.305], [2.012, 4.241, 5.1], [7.942, 5.725, 1.048], [7.938, 7.189, 3.009], [1.995, 8.518, 2.977], [1.986, 9.905, 0.965], [7.918, 5.721, 4.957], [0.05, 7.058, 7.164], [2.087, 8.585, 7.284], [2.011, 9.994, 5.114], [4.02, -0.031, 1.061], [4.02, 1.522, 2.966], [5.975, 2.975, 3.039], [5.989, 4.264, 0.966], [4.041, 0.275, 5.069], [4.02, 1.525, 7.208], [5.991, 2.975, 7.209], [5.962, 4.313, 5.112], [4.034, 5.716, 1.1], [4.034, 7.183, 3.074], [5.982, 8.649, 3.06], [5.994, 9.861, 0.965], [4.047, 5.81, 5.115], [3.963, 7.089, 7.209], [5.923, 8.722, 7.167], [5.972, 10.14, 5.004], [-0.002, 0.12, 9.238], [7.976, 1.533, 11.239], [2.01, 2.861, 11.235], [2.013, 4.305, 9.297], [7.934, 0.22, 13.297], [7.955, 1.52, 15.362], [2.024, 2.816, 15.469], [2.016, 4.323, 13.348], [7.98, 5.662, 9.333], [7.958, 7.171, 11.258], [1.996, 8.532, 11.234], [2.014, 10.003, 9.269], [7.907, 5.784, 13.258], [0.05, 6.959, 15.55], [2.107, 8.468, 15.512], [2.016, 9.982, 13.4], [4.003, 0.139, 9.263], [4.005, 1.526, 11.267], [5.973, 2.944, 11.299], [5.975, 4.309, 9.272], [4.052, 0.251, 13.337], [4.039, 1.427, 15.498], [5.97, 2.93, 15.388], [5.962, 4.354, 13.339], [4.005, 5.736, 9.256], [4.025, 7.182, 11.256], [5.991, 8.635, 11.301], [5.986, 10.075, 9.347], [4.064, 5.862, 13.323], [3.984, 6.974, 15.495], [5.927, 8.63, 15.427], [5.975, 10.104, 13.286], [8.008, 11.324, 17.469], [0.012, 1.373, 19.705], [2.021, 2.721, 19.617], [2.026, 4.079, 17.584], [7.977, 11.154, 21.605], [7.896, 1.291, 23.556], [2.021, 2.757, 23.605], [2.004, 4.259, 21.492], [7.998, 5.457, 17.664], [7.992, 6.96, 19.603], [2.017, 8.353, 19.588], [2.104, 9.772, 17.581], [7.969, 5.591, 21.628], [7.991, 6.948, 23.672], [2.011, 8.346, 23.633], [1.998, 9.753, 21.615], [3.997, 11.306, 17.558], [3.985, 1.294, 19.651], [5.973, 2.706, 19.617], [5.973, 4.105, 17.581], [4.012, 11.145, 21.626], [4.095, 1.209, 23.653], [5.976, 2.747, 23.623], [5.982, 4.155, 21.606], [3.996, 5.549, 17.519], [4.0, 6.932, 19.559], [5.98, 8.338, 19.597], [5.904, 9.859, 17.709], [4.016, 5.588, 21.596], [3.996, 6.922, 23.646], [5.981, 8.342, 23.644], [5.996, 9.72, 21.615], [7.979, 11.197, 25.733], [-0.001, 1.402, 27.859], [2.018, 2.754, 27.712], [1.997, 4.203, 25.759], [7.98, 11.18, 29.772], [7.913, 1.263, 31.792], [1.994, 2.828, 31.801], [2.004, 4.232, 29.625], [7.973, 5.566, 25.701], [7.977, 6.974, 27.709], [2.013, 8.348, 27.703], [2.093, 9.693, 25.67], [7.973, 5.567, 29.714], [7.992, 7.004, 31.719], [1.99, 8.447, 31.75], [1.997, 9.783, 29.691], [4.008, 11.182, 25.701], [3.997, 1.309, 27.711], [5.973, 2.759, 27.72], [5.993, 4.12, 25.67], [4.003, 11.181, 29.719], [4.066, 1.265, 31.745], [5.989, 2.756, 31.779], [5.983, 4.141, 29.745], [4.013, 5.565, 25.702], [4.01, 6.941, 27.739], [5.979, 8.356, 27.71], [5.897, 9.675, 25.684], [4.009, 5.575, 29.764], [3.987, 7.017, 31.77], [5.995, 8.423, 31.745], [5.991, 9.77, 29.694]]}, "run_times": ["r²SCAN+rVV10 relaxation of a strained layer in VASP, 2 runs (32 atoms): 1,063 to 2,469 s each on 16 vCPUs (AMD EPYC).", "r²SCAN and HSE06 levels of a strained layer in VASP, 2 runs (32 atoms): 666 to 4,764 s each on 16 vCPUs (AMD EPYC).", "r²SCAN levels of a strained layer, without and with spin–orbit coupling, in VASP, 2 runs (32 atoms): 310 to 1,335 s each on 16 vCPUs (AMD EPYC).", "r²SCAN relaxation of the superlattice in VASP (128 atoms): 1,789 s on 60 vCPUs (AMD EPYC)."]}